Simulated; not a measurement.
{"property": "adsorption energy", "adsorbate": "MgCp2", "adsorbate_name": "bis(cyclopentadienyl)magnesium", "adsorbate_formula": "C10H10Mg", "surface": "bare Rh(111)", "series": ["Adsorption of the compounds MCp2 on bare Rh(111), changing the central atom M", "Adsorption of MgCp2 on the close-packed faces of bare metals, changing the metal"], "definition": "The energy of the slab with one adsorbate, less those of the relaxed clean slab and the free adsorbate, so that a negative one means binding. It has no zero-point, thermal or spin–orbit term.", "method": "Plane-wave PAW DFT, with a dipole correction and Gaussian smearing of 0.2 eV, extrapolated to none. r²SCAN+rVV10 relaxed the slabs at a cutoff of 570 eV with a shifted 2×2 mesh, and their energies are single points with a Γ-centred 3×3 mesh. rev-vdW-DF2 and vdW-DF2 each relaxed the lowest structure and its references again, with no search of its own (so a looser form may be lower in it) and with the slab scaled to its own lattice, at 510 eV (570 for vdW-DF2). The free adsorbate is in a box, at Γ with 0.01 eV of smearing, relaxed from a conformer that the learned potential OrbMol chose. The DFT code's cutoffs are the middle of a smooth edge, and its single points have its search for lower electronic states. The slab's runs have no spin, though r²SCAN+rVV10 would lower the clean one's free energy at this smearing by 0.10 eV by making it magnetic, which is probably an artefact.", "slab": "The slab was cut from the bulk crystal, with 4 atomic layers. The lowest 2 are held at the bulk's places. Its cell has 64 Rh, and one adsorbate on one side, which is 1.01 per nm².", "search": "The learned potential PET-MAD with D3 and another learned potential proposed poses from 240 starts and 48 further moves. DFT took a few steps in 14 trials, and went on to relax 4. The search was for the whole molecule, and didn't look for its reactions, whose products may lie much lower. A further search with PET-MAD, from 80 more starts, let the molecule's ligands slip on its metal, and DFT's trials include its best whole poses. Starts were put in contact, so a barrier may lie between the gas and a structure here.", "known_errors": "Against 16 measured energies of NH₃ and small organic molecules on Cu, Ag, Au and Pt, r²SCAN+rVV10 failed our check. It missed them by 0.22 eV on average (31% of their mean), always binding too strongly, and changes between like cases by 0.22 eV (42%). The other methods' errors in the energies were 11% in rev-vdW-DF2, 34% in vdW-DF2 and 55% in RPBE (4 cases). None of those adsorbates had Mg. Against the RPA on its own structures, on Cu, Ru, Mo and TiN, r²SCAN+rVV10 bound molecules more strongly by 0.42 eV on average (44%, in 38 cases), and atoms and radicals by 0.45 eV (12%, in 17). rev-vdW-DF2 did so by 21% and 13%. In 70 random cases, two searches that were at least as thorough as this one differed by over 0.05 eV in five (by up to 1.2 eV, or about 50%), and in a sixth only one of them found a minimum with the molecule whole. So a lower structure is missed in a few per cent or more. In 25 cases, 1.3 to 2 times the area moved the energy by 0.02 eV on average (1%), and 0.19 at most. On ten metallic faces two more held layers moved CO's and O's energies by 0.06 eV on average (2%), and by 0.13 at most.", "notes": ["A ligand has slipped or loosened, so that 6 of the molecule's 10 Mg–C bonds are still near a normal length."], "doubts": ["Some of these results are doubtful; see the notes after them."], "adsorption_energy_eV": {"r²SCAN+rVV10": -2.68, "rev-vdW-DF2": -2.37, "vdW-DF2": null}, "why_null": {"vdW-DF2": "It didn't keep this form in that functional. It is split into C5H5Mg (bonded to the surface's Rh) and C5H5 (bonded to the surface's Rh). Within the adsorbate 5 Mg–C bonds opened."}, "agreement": "The 2 functionals agree on the sign. They span 0.31 eV, or 12% of r²SCAN+rVV10's value.", "lower_product_from_another_start": {"about": "So in r²SCAN+rVV10 the whole adsorbate is at best metastable. The barrier to this wasn't calculated and may be high, and other products may lie lower.", "binding": "It is split into C5H5Mg (bonded to the surface's Rh) and C5H5 (bonded to the surface's Rh). Within the adsorbate 5 Mg–C bonds opened.", "energy_from_the_same_zero_eV": {"r²SCAN+rVV10": -3.86, "rev-vdW-DF2": -3.55, "vdW-DF2": -2.18}}, "in_r²SCAN+rVV10": {"geometry": {"about": "A bond here is a distance within 0.4 Å of the sum of two covalent radii, or 0.3 Å with H.", "binding": "Its Mg is bonded to 3 Rh of the surface; 3 of its C are each bonded to 1 Rh of the surface; 1 of its C is bonded to 3 Rh of the surface; 1 of its H is bonded to 1 Rh of the surface. Within the adsorbate 3 Mg–C bonds opened.", "bonds_to_the_surface": {"adsorbate Mg (which had bonds to 10 C) to surface Rh": {"ang": [2.61, 2.64, 2.73], "bond_index_ICOBI": [0.16, 0.18, 0.1]}, "adsorbate C (which had bonds to 2 C, 1 H and 1 Mg) to surface Rh": {"ang": [2.19, 2.21, 2.24, 2.36, 2.51, 2.53], "bond_index_ICOBI": [0.39, 0.29, 0.37, 0.29, 0.12, 0.11]}, "adsorbate H (which had bonds to 1 C) to surface Rh": {"ang": [1.93], "bond_index_ICOBI": [0.08]}}, "height_of_its_lowest_C_over_the_outermost_Rh_ang": 1.87, "its_most_changed_bonds_free_and_adsorbed_ang": {"Mg–C": [[2.322, 4.164], [2.322, 3.934], [2.322, 3.302], [2.322, 2.896]], "C–H": [[1.08, 1.133], [1.08, 1.098], [1.08, 1.088], [1.08, 1.086]], "C–C": [[1.418, 1.456], [1.418, 1.384], [1.418, 1.447], [1.418, 1.446]]}, "largest_move_in_the_slab_but_for_H_ang": {"Rh": 0.18}, "shortest_distance_to_its_periodic_images_ang": 2.79}, "parts_of_the_energy_eV": {"straining_the_slab": 0.37, "straining_the_adsorbate": 3.16, "between_its_periodic_images_without_the_slab": -0.06, "joining_the_two_in_those_shapes": -6.15}, "rVV10's_term_within_the_whole_eV": -1.03, "bader_charges_e": {"net_on_the_adsorbate's_atoms": 0.59, "at_its_closest_bonds_before_and_after": {"adsorbate Mg (which had bonds to 10 C)": [1.71, 1.65], "adsorbate H (which had bonds to 1 C)": [0.03, 0.05], "adsorbate C (which had bonds to 2 C, 1 H and 1 Mg)": [-0.2, -0.1], "surface Rh": [-0.06, -0.3]}}, "dipole_of_the_free_adsorbate_debye": 0.0, "work_function_clean_and_covered_eV": [5.23, 3.86], "d_band_centre_of_the_clean_site_from_the_fermi_level_eV": {"Rh": -1.91}, "other_relaxed_structures": [{"binding": "5 of its C are each bonded to 1 Rh of the surface.", "closest_bonds": ["adsorbate C (which had bonds to 2 C, 1 H and 1 Mg) to surface Rh, 2.10 Å", "adsorbate C (which had bonds to 2 C, 1 H and 1 Mg) to surface Rh, 2.14 Å"], "energy_from_the_same_zero_eV": -2.16}], "structure": {"about": "In Å, from the slab's nearest atom, with z along the outward normal.", "cell_ang": [[10.714, 0.0, 0.0], [-5.357, 9.279, 0.0], [0.0, 0.0, 27.0]], "adsorbate": ["Mg 1.31 5.15 2.12", "C 2.59 7.06 3.04", "C 2.20 6.21 4.07", "C 0.76 6.24 4.16", "C 0.28 7.10 3.17", "C 1.41 7.61 2.43", "H 3.61 7.27 2.74", "H 2.85 5.64 4.72", "H 0.16 5.70 4.88", "H -0.75 7.36 2.97", "H 1.40 8.59 1.95", "C 0.80 2.99 3.08", "C -0.57 3.14 3.02", "C -1.13 2.06 2.23", "C -0.01 1.21 1.86", "C 1.21 1.85 2.29", "H 1.48 3.53 3.74", "H -1.16 3.90 3.50", "H -2.12 1.68 2.43", "H -0.10 0.08 1.92", "H 2.13 1.31 2.48"], "nearest_atoms_of_the_slab": ["Rh 0.00 0.00 0.00", "Rh -1.36 2.39 0.08", "Rh 1.39 2.36 0.12", "Rh 1.34 7.03 0.14", "Rh 2.66 9.33 -0.08", "Rh -0.01 9.34 -0.06", "Rh -0.04 4.69 -0.06", "Rh 2.72 4.66 -0.05", "Rh 4.03 6.98 -0.05", "Rh 2.71 0.02 -0.05", "Rh -1.36 6.99 -0.04", "Rh -4.03 2.36 -0.05", "Rh 4.03 2.36 -0.04", "Rh 1.34 -2.29 -0.04", "Rh -2.68 4.69 -0.04"]}}, "as_the_other_functionals_relaxed_it": {"rev-vdW-DF2": {"lattice_longer_by_percent": 0.6, "bond_from_its_Mg_to_Rh_ang": 2.62}}, "orbital_levels_from_the_vacuum_eV": {"about": "An empty level within 1.2 eV of the vacuum is left out.", "r²SCAN+rVV10": {"free_adsorbate": {"highest_filled": -5.53}}}, "notes_on_the_results": {"doubts": ["It counts as whole, but has 4 Mg–C bonds stretched by over 18%, and so has gone part of the way to a reaction."]}, "runs_below": "They are those on the slab with its adsorbate, and any that ran out of memory. The references' had like inputs, and are left out with their warnings. The first steps were stopped after six on purpose, which the DFT code can call a failure.", "run_times": ["relaxations with a learned potential, and not DFT (85 atoms): 22 s on one shared H100.", "search for poses with the learned potential PET-MAD-S 1.6.0 and D3, 2 runs (85 atoms): 710 to 1,492 s each on 16 vCPUs (AMD EPYC, Intel Xeon).", "r²SCAN+rVV10 first steps from several poses in the DFT code, 4 runs (85 atoms): 1,149 to 2,030 s each on 8 vCPUs (Intel Xeon).", "r²SCAN+rVV10 relaxation, 4 runs (85 atoms): 71 to 1,718 s each on 8 vCPUs (AMD EPYC, Intel Xeon).", "r²SCAN+rVV10 single point, 3 runs (85 atoms): 356 to 783 s each on 8 vCPUs (AMD EPYC).", "rev-vdW-DF2 relaxation, 2 runs (85 atoms): 178 to 374 s each on 8 vCPUs (AMD EPYC).", "rev-vdW-DF2 single point, 2 runs (85 atoms): 110 to 113 s each on 8 vCPUs (AMD EPYC).", "vdW-DF2 relaxation, 2 runs (85 atoms): 764 to 3,051 s each on 8 vCPUs (AMD EPYC, Intel Xeon).", "vdW-DF2 single point, 2 runs (85 atoms): 102 to 348 s each on 8 vCPUs (AMD EPYC, Intel Xeon)."]}